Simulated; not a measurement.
{"formula": "FeGe2O4", "space_group": "Imma", "property": "band gap and magnetic moments under pressure", "method": {"name": "r²SCAN+U (U = 2.5 eV on Fe), from cells of slightly less and more volume with the shape and atoms relaxed, at 0 K", "program": "dft", "known_error": "In our tests of r²SCAN on nine mostly stiff crystals without moments, the gap's dE/d ln V was on average 1.0 eV from the measured one and its dE/dP 7 meV per GPa, though a soft crystal's error per GPa can be many times that, and those tests say nothing of a magnet's slopes."}, "notes": ["The remaining notes are on the crystal's structure and ground state.", "In our tests on oxides, the gap in r²SCAN with a U missed measured ones by 0.5 eV on average, and was about as often too wide as too narrow.", "r²SCAN+U can choose the wrong magnetic order, or give one to a crystal that really has none.", "With a U, an order of the d orbitals can distort a crystal far more than it really does."], "caution": "Some of these results are doubtful; see the notes after them.", "values": {"gap_slope_with_pressure_meV_per_GPa": 0.1, "gap_slope_with_log_volume_eV": -0.02, "least_direct_gap_slope_with_log_volume_eV": 1.53, "log_moment_slope_with_log_volume": 0.03, "hydrostatic_bulk_modulus_GPa": 133}, "structure": {"cell": {"a": 5.988, "b": 5.997, "c": 9.229}, "sites": [["Fe", "4e", 0, 0.25, 0.6431], ["Ge", "4a", 0, 0, 0], ["Ge", "4c", 0.25, 0.25, 0.25], ["O", "8h", 0, 0.0131, 0.7996], ["O", "8i", 0.2192, 0.25, 0.0003]], "relaxed_in": "r²SCAN+U (U = 2.5 eV on Fe)", "starting_structure": "a calculated one from the Open Quantum Materials Database"}, "ground_state": {"method": "r²SCAN+U", "program": "dft", "energy_above_hull_meV_per_atom": 397, "band_gap_eV": 0.99, "magnetic_order": "antiferromagnetic"}, "notes_on_the_results": {"notes": ["With 2% less and more volume (steps of 0.02 in ln V), and the shape and atoms relaxed, in the same magnetic order, the pressure changes by +2.76 and −2.56 GPa, which is a bulk modulus of 133 GPa. Each 1% of volume changes a by 0.61%, b by 0.29% and c by 0.10%.", "The r²SCAN+U gap changes by −2 meV when squeezed and by −3 meV when stretched, so dE/d ln V is −0.02 eV and dE/dP is 0.1 meV per GPa. The two sides differ, so that slope is rough.", "The least direct gap changes by −35 meV when squeezed and by +27 meV when stretched, so its dE/d ln V is 1.53 eV and its dE/dP is −11.5 meV per GPa.", "The integral of the spin density's size, which is 0.57 μB per atom, changes by −0.06% when squeezed and by +0.05% when stretched, so d ln m/d ln V is 0.03.", "A slope of under 1 eV in the volume is within the method's error, so even its sign is unsure.", "The remaining notes are on the crystal's structure and ground state.", "The crystal's relaxation began in space group I4_1/amd with 14 atoms in the primitive cell, and didn't keep that symmetry.", "Against the structure on which the magnetic orders were first compared, the lowest one's relaxation shifts atoms by up to 0.26 Å."]}, "run_times": {"this_property": ["r²SCAN+U relaxation in a fixed cell, 6 runs (28 atoms, 120 k-points, spin-polarised): from 61 s (3 steps) to 1.9 min (5 steps) on 16 vCPUs (AMD EPYC), summing to 8.2 min.", "r²SCAN+U single point, 3 runs (14 atoms, spin-polarised): from 12 s to 15 s (both of those: 245 k-points) on 16 vCPUs (AMD EPYC), summing to 39 s.", "r²SCAN+U single point with band energies, 3 runs (14 atoms, spin-polarised): from 13 s to 17 s (both of those: 245 k-points, bands at 57 k-points) on 16 vCPUs (AMD EPYC), summing to 46 s.", "Together these used 2.6 vCPU-hours."]}}